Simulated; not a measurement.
{"property": "capture of carriers at a defect's level", "host": "β-Ga₂O₃", "formula": "Ga2O3", "space_group": "C2/m", "defect": "F on a site of O next to a vacancy of Ga", "symbol": "F_O–v_Ga", "level": "(-1/-2)", "lies_on": "site 1 of Ga's 2 kinds (4 O at a mean 1.84 Å in the crystal) and site 1 of O's 3 kinds (3 Ga at a mean 1.91 Å in the crystal)", "method": "Every value is calculated by DFT, and not measured, in our plane-wave PAW DFT code. Each is under its method's name: the screened hybrid HSE06; DD-r²SCAN, which is r²SCAN with a share of 1/ε∞ = 0.265 of unscreened exact exchange; the middle-range hybrid HISS; or plain r²SCAN, whose gap is too narrow. The cell has 170 sites, on r²SCAN's lattice, with one mean-value k-point and smooth cutoffs centred on 510 eV (HSE06 and HISS) and 570 eV (DD-r²SCAN and r²SCAN). Each charge's start came from a search of many sites, shapes and spins in r²SCAN and HSE06, on an earlier build. HSE06 relaxed those starts. To find two states that a downhill path joins, one charge's structure is then given the other charge and relaxed. Each method relaxed both states at those spins, and followed each along the line through the minima, with closed shells kept unpolarised. Lower electronic states were searched for at both minima's structures, and not at the other points. The points take a looser SCF tolerance than the default, which moved a test's energy by under 0.2 meV. Where the carrier leaves its orbital on the defect, the difference of the two curves is extended as a straight line. Levels have Kumagai and Oba's correction (Phys. Rev. B 89, 195205), and count from that method's own band edges. The ions beyond the cell are added, as a second vibration that a point charge displaces, to the relaxation energies, Huang–Rhys factors, light, barriers and cross-sections. Cross-sections follow Alkauskas, Yan and Van de Walle (Phys. Rev. B 90, 075202), on each method's anharmonic curves. All take HSE06's electron–phonon coupling with the bands within 26 meV of the edge, uncorrected for the cell's charge, and a point charge's Sommerfeld factor at HSE06's harmonic mean mass. That analysis is by our own code. There is no spin–orbit coupling, dispersion term, vibrational entropy or narrowing of the gap by vibrations.", "lab_check": {"result": "This kind missed most of the marks that were set before it was compared with measurements. Only its levels passed. The figures are HSE06's, mostly for Si, Ge and GaN, and no gate oxide or silicon nitride was checked.", "levels": "Passed in HSE06 and DD-r²SCAN, and missed in the other two. 55 of 57 were found, and missed by 0.13 eV on average (10% of the gap), and by up to 0.67. DD-r²SCAN's missed by 0.13, HISS's by 0.18 and r²SCAN's by 0.28. Differences within a host missed by 0.14 eV, which is 90% of their mean size, though those over 0.2 eV had the right sign in 93% of pairs. The only three in oxides (Ga₂O₃ and ZnO) were all about 0.4 eV too shallow (34 to 71% of their depth). HSE06's gaps of GaN and AlN are 8% too narrow, and the other hybrids' 5 to 16% too wide. Oxides' gaps may be further off.", "relaxation_energies": "Missed. 20 were too large by 0.17 eV on average (53% of the measured mean), as an offset and not a factor, and the other hybrids' were larger still. In GaN about 0.07 eV of that comes from how the measured ones are defined. Changes within a host were good to 28%, and those over 0.1 eV had the right sign in 96% of pairs. Ten phonon energies were 37% too low, largely as they leave out the ions beyond the cell.", "light": "Missed. All 16 energies were too low, by 0.45 eV on average (17%; DD-r²SCAN's missed by 12% and HISS's by 11%) and by up to 1.3 in ZnO, though changes over 0.2 eV within a host all had the right sign. Ten widths in GaN were within 11% on average, but their order was unreliable.", "cross_sections": "Missed badly. 30 of 44 got a value. The 16 that release under three times their relaxation energy were off by a median factor of 10, and by up to 10⁵. The other 14 were off by a median factor of about 6,000, and by up to 10¹⁰ or more, nearly all too low, as were all 7 at attractive centres.", "barriers": "Missed. The cross-sections' own had a value for only 11, which missed by 0.02 eV on average, or as much as their size. Of the 16 classical barriers on the curves, 8 were under 0.1 eV, and the rest were 0.12 to 2.3 eV. So a high barrier or a small cross-section here doesn't show that the real capture is slow."}, "known_error": "A random sample, of 69 levels of 25 defects, was repeated in HSE06 in a cell about twice as large, at one k-point. In gaps over 2 eV the levels moved by 0.3% of the gap on average, the relaxation energies by 1.5% of their mean and the barriers by 5% of theirs. In narrower gaps those were 1.3%, 7% and 27%, the last mostly in a few cases. Cross-sections typically moved under twofold, but at worst by over 10⁵ (in Ge). By the later, fuller set of those repeats, about one in nine distances between the minima, and one in seven Huang–Rhys factors, moved by 10% or more. Searching 26 crossings in all coordinates changed their barriers by about 20% of their mean, and lowered 5 by over 0.1 eV. In a small cell, VASP's HSE06 repeated 172 sums of the two relaxation energies to 0.3% of their mean in the wider gaps, and to 0.5% in the narrower. In one more it ended in another electronic state, and was 55% higher. A barrier that rests on an extended curve is rough. Searching 61 defects again, with three times the random moves, found a lower state at 7 of their 183 stable charges (4%).", "definitions": "Q is the mass-weighted distance along the straight line from the higher charge's minimum (x = 0) to the lower's (x = 1). A charge's relaxation energy is its energy at the other's structure above its own minimum. Its phonon energy is from the cell's curvature along Q about that minimum, and its Huang–Rhys factor counts the phonons in its relaxation. A barrier on the curves is the least classical energy at which the two states meet, with the carrier at its band's edge. Tunnelling or a crossing off the line can make a real activation energy far lower, and a repulsive centre's field adds to it. Marcus's is (released − λ)²/4λ, for the mean relaxation energy λ, where the two are within twofold. A capture is inverted if it releases more than the final charge's relaxation energy. Light's energies are vertical ones, between the level and that band's edge. They're given where they lie in the gap and both charges keep the carrier on the defect, and don't show that it glows. A width is at half height, for a Gaussian. It takes one vibration along the line for all those in the cell, and so is narrower than they would give wherever soft and stiff ones both take part. A cross-section is for direct capture by many phonons alone, into one final structure, and is the coefficient over √(3kT/m), with the density-of-states mass. It leaves out capture through excited or hydrogen-like states, other vibrations, Auger capture and light, so a real one can be far larger. The carrier is taken to be in its band, though many oxides trap holes by themselves. A host's atom between the sites, with an empty site beside it, has sometimes just swung aside by about 1 Å, with its bonds whole. A small v is a vacancy.", "notes_with_values_in_HSE06_unless_they_name_another_method": ["In this host HSE06 traps a hole with no defect, about 0.24 eV from its band's edge. So a defect binds one only by as much as its level is deeper than that.", "Some of these results are doubtful; see the notes after them."], "band_gap_eV": {"HSE06": 4.21, "DD-r²SCAN": 5.54, "HISS": 5.39, "r²SCAN": 3.02}, "level_above_valence_band_eV": {"HSE06": 1.54, "DD-r²SCAN": 2.34, "HISS": 2.17, "r²SCAN": 0.78}, "distance_between_the_minima_u½Å": {"HSE06": 2.46, "DD-r²SCAN": 2.55, "HISS": 2.63, "r²SCAN": 2.04}, "longest_move_of_an_atom_Å": {"HSE06": 0.14, "DD-r²SCAN": 0.15, "HISS": 0.15, "r²SCAN": 0.11}, "part_of_each_relaxation_energy_from_ions_beyond_the_cell_eV": 0.3, "states": [{"charge": -1, "net_spin_μB": 1, "structure_in_HSE06": "One Ga lies between the sites, with 6 O at 1.88 to 2.16 Å. One Ga lies between the sites, with 6 O at 1.91 to 2.06 Å. One F lies on a 3-fold site of O, with 2 Ga at 1.95 Å and 1 O at 2.53 Å. A 4-fold site of Ga is empty, 2.02 Å from the Ga, 1.89 Å from the Ga and 5.50 Å from the F. A 4-fold site of Ga is empty, 4.66 Å from the Ga, 1.72 Å from the Ga and 1.91 Å from the F. A 4-fold site of Ga is empty, 1.61 Å from the Ga and 4.55 Å from the Ga.", "relaxation_is_a_rough_one_from_an_extended_curve_in": "r²SCAN", "relaxation_energy_eV": {"HSE06": 1.08, "DD-r²SCAN": 1.35, "HISS": 1.43, "r²SCAN": 0.6}, "phonon_energy_meV": {"HSE06": 35, "DD-r²SCAN": 37, "HISS": 36, "r²SCAN": 30}, "Huang_Rhys_factor": {"HSE06": 26.0, "DD-r²SCAN": 32.0, "HISS": 35.0, "r²SCAN": 14.0}}, {"charge": -2, "net_spin_μB": 0, "structure_in_HSE06": "One Ga lies between the sites, with 6 O at 1.87 to 2.20 Å. One Ga lies between the sites, with 6 O at 1.92 to 2.05 Å. One F lies on a 3-fold site of O, with 2 Ga at 1.96 Å and 1 O at 2.53 Å. A 4-fold site of Ga is empty, 2.06 Å from the Ga, 1.87 Å from the Ga and 5.51 Å from the F. A 4-fold site of Ga is empty, 4.70 Å from the Ga, 1.74 Å from the Ga and 1.92 Å from the F. A 4-fold site of Ga is empty, 1.57 Å from the Ga and 4.54 Å from the Ga.", "relaxation_energy_eV": {"HSE06": 1.35, "DD-r²SCAN": 1.46, "HISS": 1.53, "r²SCAN": 1.04}, "phonon_energy_meV": {"HSE06": 40, "DD-r²SCAN": 41, "HISS": 40, "r²SCAN": 40}, "Huang_Rhys_factor": {"HSE06": 30.0, "DD-r²SCAN": 32.0, "HISS": 34.0, "r²SCAN": 22.0}}], "electron_capture": {"reaction": "F_O–v_Ga(-1) + e⁻ → F_O–v_Ga(-2)", "centre": "repulsive", "energy_released_eV": {"HSE06": 2.67, "DD-r²SCAN": 3.2, "HISS": 3.22, "r²SCAN": 2.24}, "Marcus's_barrier_eV": {"HSE06": 0.43, "DD-r²SCAN": 0.57, "HISS": 0.51, "r²SCAN": 0.61}, "emitted_light_eV": {"HSE06": 1.32, "DD-r²SCAN": 1.74, "HISS": 1.69, "r²SCAN": 1.2}, "its_width_at_0_K_eV": {"HSE06": 0.59, "DD-r²SCAN": 0.61, "HISS": 0.62, "r²SCAN": 0.57}, "absorbed_light_that_frees_the_carrier_eV": {"HSE06": 3.76, "DD-r²SCAN": 4.55, "HISS": 4.65}, "direct_multiphonon_cross_section_at_300_K_cm²": {"HSE06": 1.6e-20, "DD-r²SCAN": 2e-22, "HISS": 4.5e-22, "r²SCAN": 4.5e-20}, "its_range_among_the_hybrids_in_decades": 1.9, "in_HSE06": {"coupling_eV_per_u½Å": 0.046, "coupling_taken_at": "F_O–v_Ga(-1)", "Sommerfeld_factor_at_300_K": 0.029, "coefficient_at_300_K_cm³_per_s": 3.7e-13, "cross_section_cm²": {"150 K": 8e-22, "450 K": 1.4e-19}, "its_activation_energy_near_300_K_eV": 0.13}}, "hole_capture": {"reaction": "F_O–v_Ga(-2) + h⁺ → F_O–v_Ga(-1)", "centre": "attractive", "energy_released_eV": {"HSE06": 1.54, "DD-r²SCAN": 2.34, "HISS": 2.17, "r²SCAN": 0.78}, "barrier_rests_on_an_extended_curve_in": "HSE06, DD-r²SCAN, HISS and r²SCAN", "barrier_on_the_curves_eV": {"HSE06": 0.04, "r²SCAN": 0.02}, "Marcus's_barrier_eV": {"HSE06": 0.02, "DD-r²SCAN": 0.16, "HISS": 0.08, "r²SCAN": 0.0}, "emitted_light_eV": {"HSE06": 0.45, "DD-r²SCAN": 0.99, "HISS": 0.74}, "its_width_at_0_K_eV": {"DD-r²SCAN": 0.56, "HISS": 0.58}, "absorbed_light_that_frees_the_carrier_eV": {"HSE06": 2.89, "DD-r²SCAN": 3.8, "HISS": 3.7, "r²SCAN": 1.82}, "doubts_on_the_cross_section": "An attractive centre often captures much faster through its hydrogen-like states.", "direct_multiphonon_cross_section_at_300_K_cm²": {"HSE06": 3e-15, "DD-r²SCAN": 3.8e-17, "HISS": 5e-16, "r²SCAN": 5e-15}, "its_range_among_the_hybrids_in_decades": 1.9, "in_HSE06": {"coupling_eV_per_u½Å": 0.0023, "coupling_taken_at": "F_O–v_Ga(-1)", "Sommerfeld_factor_at_300_K": 56.0, "coefficient_at_300_K_cm³_per_s": 1.8e-08, "cross_section_cm²": {"150 K": 5e-15, "450 K": 2.3e-15}, "its_activation_energy_near_300_K_eV": -0.02}}, "agreement_between_methods": {"the_level_lies": {"in the gap's lower half": "HSE06, DD-r²SCAN, HISS and r²SCAN"}, "the_lower_barrier_on_the_curves_is": {"the hole's": "HSE06, DD-r²SCAN, HISS and r²SCAN"}, "the_electron's_capture_is": {"inverted": "HSE06, DD-r²SCAN, HISS and r²SCAN"}, "the_hole's_capture_is": {"inverted": "HSE06, DD-r²SCAN, HISS and r²SCAN"}, "range_of_λ_among_the_hybrids_as_percent_of_its_mean": 19}, "atoms_in_HSE06": {"orbital_that_takes_the_carrier": "By Löwdin's projections at x = 0.5 and one k-point, which can make like atoms differ, it has 72% on O10 (mostly p), 5% on O12 (mostly p) and 5% on O11 (mostly p), and 3% on the half of the atoms that is furthest from the defect.", "bonds_and_near_distances_that_change_most_Å_from_-1_to_-2": ["Ga7–O10 2.074 → 1.930", "Ga6–O10 2.061 → 1.924", "Ga5–O10 2.007 → 1.879", "O13–Ga5 1.925 → 2.005", "O15–Ga7 1.912 → 1.986", "Ga6–O14 1.910 → 1.979", "O6–O4 2.962 → 3.014", "O4–O10 3.133 → 3.173", "O6–O10 3.140 → 3.177"], "shortest_distances_between_a_vacancy's_neighbours_Å": ["O–O 2.73 → 2.74 (3.04 in the perfect crystal)", "O–O 2.89 → 2.89 (2.95 in the perfect crystal)", "O–O 2.89 → 2.89 (2.95 in the perfect crystal)", "O–O 2.89 → 2.91 (2.95 in the perfect crystal)", "O–O 2.89 → 2.92 (2.95 in the perfect crystal)", "O–O 2.92 → 2.92 (3.04 in the perfect crystal)"], "columns": "atom | place at x = 0, in Å from the defect's middle | move to x = 1, in Å | moments at x = 0 and 1, in μB | Bader charges likewise", "nearest_atoms": ["Ga1 | 0.65 0.01 -0.64 | 0.00 0.00 0.01 | 0.00 0.00 | 2.05 2.05", "F1 | -0.46 0.01 -4.09 | -0.01 0.00 0.00 | 0.00 0.00 | -0.79 -0.79", "Ga2 | -0.13 -0.01 2.44 | -0.03 0.00 0.04 | 0.00 0.00 | 2.02 2.02", "O1 | 0.31 1.36 0.83 | 0.00 0.01 0.00 | 0.00 0.00 | -1.35 -1.35", "O2 | 0.31 -1.37 0.83 | 0.00 0.00 0.00 | 0.00 0.00 | -1.35 -1.35", "O3 | -1.85 -0.01 1.69 | 0.00 0.01 -0.01 | 0.01 0.00 | -1.33 -1.33", "O4 | -0.34 1.47 3.66 | 0.02 0.03 -0.01 | 0.01 0.00 | -1.34 -1.34", "O5 | 1.03 -1.45 -1.82 | -0.01 0.00 0.01 | 0.00 0.00 | -1.33 -1.34", "O6 | -0.34 -1.49 3.66 | 0.02 -0.02 -0.01 | 0.01 0.00 | -1.34 -1.34", "O7 | 1.03 1.47 -1.82 | 0.00 0.00 0.01 | 0.00 0.00 | -1.34 -1.34", "O8 | 1.71 -0.01 2.96 | -0.01 0.00 0.00 | 0.00 0.00 | -1.33 -1.33", "O9 | -1.34 -0.01 -0.84 | 0.00 0.00 -0.01 | 0.00 0.00 | -1.36 -1.37", "Ga3 | -0.12 1.57 -5.23 | 0.01 0.00 -0.01 | 0.00 0.00 | 2.07 2.07", "Ga4 | -0.09 -1.55 -5.21 | -0.01 0.00 0.00 | 0.00 0.00 | 2.07 2.07", "O10 | -2.85 0.00 4.83 | 0.00 0.00 0.02 | 0.81 0.00 | -0.78 -1.31", "Ga5 | -4.67 0.00 3.97 | 0.14 0.00 0.03 | 0.01 0.00 | 2.05 2.04", "Ga6 | -2.91 1.57 6.16 | -0.02 -0.11 -0.06 | 0.01 0.00 | 2.05 2.04", "Ga7 | -2.91 -1.59 6.16 | -0.02 0.12 -0.07 | 0.01 0.00 | 2.04 2.04", "O11 | -4.79 -1.52 5.42 | -0.05 -0.08 0.00 | 0.04 0.00 | -1.33 -1.36", "O12 | -3.22 -0.01 7.27 | -0.05 0.00 0.09 | 0.04 0.00 | -1.32 -1.35", "O13 | -6.57 0.01 3.71 | 0.06 0.00 0.01 | 0.00 0.00 | -1.34 -1.34", "O14 | -3.25 3.06 7.30 | 0.02 -0.04 -0.03 | 0.00 0.00 | -1.34 -1.34", "O15 | -3.23 -3.10 7.29 | 0.01 0.05 -0.03 | 0.00 0.00 | -1.34 -1.34"]}, "curves_in_HSE06": {"columns": "x | Q in u½Å | the cell's energy in eV above its own minimum, of F_O–v_Ga(-1) | of F_O–v_Ga(-2). Brackets mark a point that the curve leaves out, as one charge's electrons are changing their state there or before it, and a dash one that wasn't obtained.", "points": ["-1.73 | -4.24 | 2.594 | 6.613", "-1.26 | -3.09 | 1.395 | 4.785", "-0.82 | -2.01 | 0.597 | 3.239", "-0.40 | -0.97 | 0.140 | 1.981", "0.00 | 0.00 | 0.000 | 1.054", "0.25 | 0.61 | 0.056 | 0.606", "0.50 | 1.23 | 0.222 | 0.275", "0.75 | 1.84 | 0.484 | 0.070", "1.00 | 2.46 | (0.787) | 0.000", "1.35 | 3.33 | (1.133) | 0.150", "1.70 | 4.19 | – | 0.613", "2.05 | 5.04 | – | 1.415", "2.40 | 5.90 | – | 2.619"]}, "host_crystal": {"primitive_cell_Å": ["0.0000 3.0398 0.0000", "-1.3888 0.0000 5.6410", "6.1283 -1.5199 0.0022"], "supercell_matrix": [[-2, -2, -1], [-4, 1, 0], [1, -1, -2]], "nearest_image_Å": 12.6, "means_over_directions_in_r²SCAN": {"optical_permittivity": 3.78, "static_permittivity": 11.0, "mean_longitudinal_optical_phonon_meV": 80}, "masses_of_one_band_and_valley_in_HSE06": {"electron": {"density_of_states": 0.27, "harmonic_mean": 0.27}, "hole": {"density_of_states": 3.7, "harmonic_mean": 3.6}}}, "notes_on_the_results": {"notes_with_values_in_HSE06_unless_they_name_another_method": ["This F_O–v_Ga(-1) lies 0.56 eV above the lowest that was found at that charge, and so is metastable. The level between the two charges' lowest states is at 2.09 eV from the valence band's edge.", "In HSE06 the carrier changes its orbital on the defect between the minima. The curves keep to one orbital, so barriers beyond that change are less sure."]}, "run_times": ["HSE06 relaxation and search for lower electronic states in our DFT code, 4 runs (169 atoms): 20 to 37 s each on one H100.", "HSE06 in our DFT code: both charges' relaxations, the points of both curves, and the searches for lower electronic states (169 atoms): 199 s on one H100.", "HSE06 relaxation of the perfect supercell, and band edges in the primitive cell, in our DFT code (170 atoms): 19 s on one H200.", "HSE06 electron–phonon couplings with the band edges in our DFT code (169 atoms): 177 s on one H100.", "DD-r²SCAN in our DFT code: both charges' relaxations, the points of both curves, and the searches for lower electronic states (169 atoms): 250 s on one H100.", "DD-r²SCAN relaxation of the perfect supercell, and band edges in the primitive cell, in our DFT code (170 atoms): 23 s on one H200.", "HISS in our DFT code: both charges' relaxations, the points of both curves, and the searches for lower electronic states (169 atoms): 264 s on one H100.", "HISS relaxation of the perfect supercell, and band edges in the primitive cell, in our DFT code (170 atoms): 51 s on one H200.", "r²SCAN in our DFT code: both charges' relaxations, the points of both curves, and the searches for lower electronic states (169 atoms): 778 s on 32 vCPUs (Intel Xeon 6975P-C).", "r²SCAN relaxation of the perfect supercell, and band edges in the primitive cell, in our DFT code (170 atoms): 30 s on 32 vCPUs (AMD EPYC)."]}